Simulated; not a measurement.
{"conductor": "VSi2 (C40)", "space_group": "P6_222 (180)", "shape": "a free-standing (0001) film", "atoms_in_the_bare_cut's_repeat": "V5Si10", "nominal_thickness_nm_at_r²SCAN's_lattice": 1.05, "series": ["The (0001) films of VSi2 (C40)", "Conductors' bare films of about 1.15 nm in thickness"], "about": "The ballistic conductance counts the channels that are open along the current, with the atoms at rest. It's the most that this perfect periodic structure could pass, with ideal contacts, and isn't a resistivity: a real line conducts far less once it's longer than a mean free path, and roughness can scatter its surface's states most.", "method": "Plane-wave PAW DFT in VASP, in r²SCAN, PBEsol and RPBE, at 450 eV, with the datasets Si and V_pv, about 15 Å of vacuum and no dipole correction. The structure is r²SCAN's, and in PBEsol and RPBE it's scaled evenly to that method's own bulk volume, without being relaxed again. The self-consistent run, which gives the work function, has a Gaussian smearing of 0.06 eV, and k-points that span 60 Å or more. In its fixed potential we took the bands and their slopes at 111 k-points in r²SCAN. Our own script then continued each level linearly across its cell of that mesh, found the chemical potential at 300 K, and averaged the number of open channels over the electrons' energies. The bulk's values are calculated likewise, along the same direction. The nominal thickness is that of a layer that holds the conductor's atoms at the bulk's mean volume for an atom. The excess energy is at 0 K, over as much of the bulk crystal as its atoms make. 1 fΩ m² is 10⁻¹⁵ Ω m², and one quantum is 77.5 µS.", "structure_found_by": "It's a flat cut through the crystal. It keeps r²SCAN's bulk lattice along its plane, in the shortest repeat. PBEsol relaxed all its atoms, both as cut and from a shaken start with no symmetry. The shaken one ended no lower, to within 6 meV, so r²SCAN then relaxed the other. Longer repeats and other packings weren't searched, so it needn't be the lowest form, and a real film might reconstruct or break up. r²SCAN's relaxation has 0.1 eV of smearing, and k-points that span 40 Å or more. With those it also tried a start with parallel moments and one with mixed signs. The cell is 0.411 eV lower with moments, so it was relaxed again with them, and the other methods start from those. Each method's final run also started from larger moments, whose state is taken, with no further relaxation, if it's over 3 meV lower. Another magnetic order may be lower still.", "tests": "Our sums gave free electrons' exact conductance within 1% in one, two and three dimensions, but they can miscount at a node or a small gap, usually upwards, unless the mesh there is very fine. Several metals' bulk conductances are within about 1% of those that a second code, our DFT code, gave by another method, and CoSi's and CuAl2's within 3%. A finer mesh moved most tested bulks' by at most about 1%. In seven films, of Cu, Ru, Mo, NiAl, MoP, CoSi and NbAs, a cutoff of 600 eV, 5 Å more vacuum, denser k-points or a finer mesh for the bands moved r²SCAN's conductance by at most 1.1%, its excess energy by 0.4% and its work function by 0.03 eV (0.7%). ", "lab_check": "The conductance hasn't been checked against measurements. The work functions missed our check, on 24 clean faces of ten elements, in films of 1.5 nm or more, against Derry, Kern and Worth's recommended values (as arXiv:1902.07811 quotes them). On average r²SCAN's were 0.28 eV (5.9%) off, PBEsol's 0.20 eV (4.2%) and RPBE's 0.41 eV (8.7%), mostly too low, where our mark was 5%. Their changes between faces were 38 to 43% off, against a mark of 35%, though about 89% had the right sign.", "doubts": ["Some of these results are doubtful; see the notes after them."], "results": {"r²SCAN": {"ballistic_conductance_along": {"[11-20]": {"in_quanta_of_2e2_over_h_per_nm_of_width": 3.44, "per_area_of_the_cross_section_per_fOhm_m2": 0.253, "the_bulk's_per_fOhm_m2": 0.408, "over_the_bulk's": 0.621, "quanta_with_the_chemical_potential_shifted_by_eV": {"-0.2": 3.17, "-0.1": 3.13, "+0.1": 4.13, "+0.2": 4.72}, "percent_in_the_up_spin": 41, "conductivity_over_the_bulk's_if_all_states_had_one_lifetime": 0.729}, "[10-10]": {"in_quanta_of_2e2_over_h_per_nm_of_width": 3.94, "per_area_of_the_cross_section_per_fOhm_m2": 0.29, "the_bulk's_per_fOhm_m2": 0.402, "over_the_bulk's": 0.72, "quanta_with_the_chemical_potential_shifted_by_eV": {"-0.2": 3.94, "-0.1": 3.77, "+0.1": 4.67, "+0.2": 5.06}, "percent_in_the_up_spin": 43, "conductivity_over_the_bulk's_if_all_states_had_one_lifetime": 0.945}}, "density_of_states_at_the_chemical_potential_per_eV_and_atom_of_the_conductor": 0.375, "the_bulk's_density_of_states": 0.635, "work_function_eV": 4.03, "excess_energy_eV_per_atom": 0.309, "excess_energy_per_nominal_surface_J_m2": 2.09, "moments_in_the_atoms'_spheres_muB": {"least": -0.02, "most": 1.46, "sum": 3.39}}, "PBEsol": {"lengths_scaled_by": 0.9987, "ballistic_conductance_along": {"[11-20]": {"in_quanta_of_2e2_over_h_per_nm_of_width": 5.39, "per_area_of_the_cross_section_per_fOhm_m2": 0.397, "the_bulk's_per_fOhm_m2": 0.43, "over_the_bulk's": 0.921, "quanta_with_the_chemical_potential_shifted_by_eV": {"-0.2": 5.38, "-0.1": 5.37, "+0.1": 5.63, "+0.2": 5.42}, "percent_in_the_up_spin": 45, "conductivity_over_the_bulk's_if_all_states_had_one_lifetime": 0.918}, "[10-10]": {"in_quanta_of_2e2_over_h_per_nm_of_width": 5.69, "per_area_of_the_cross_section_per_fOhm_m2": 0.419, "the_bulk's_per_fOhm_m2": 0.424, "over_the_bulk's": 0.988, "quanta_with_the_chemical_potential_shifted_by_eV": {"-0.2": 5.77, "-0.1": 5.67, "+0.1": 5.37, "+0.2": 5.1}, "percent_in_the_up_spin": 46, "conductivity_over_the_bulk's_if_all_states_had_one_lifetime": 1.03}}, "density_of_states_at_the_chemical_potential_per_eV_and_atom_of_the_conductor": 0.688, "the_bulk's_density_of_states": 0.719, "work_function_eV": 4.14, "excess_energy_eV_per_atom": 0.354, "excess_energy_per_nominal_surface_J_m2": 2.4, "moments_in_the_atoms'_spheres_muB": {"least": -0.01, "most": 1.05, "sum": 2.39}}, "RPBE": {"lengths_scaled_by": 1.0118, "ballistic_conductance_along": {"[11-20]": {"in_quanta_of_2e2_over_h_per_nm_of_width": 4.35, "per_area_of_the_cross_section_per_fOhm_m2": 0.316, "the_bulk's_per_fOhm_m2": 0.417, "over_the_bulk's": 0.759, "quanta_with_the_chemical_potential_shifted_by_eV": {"-0.2": 4.49, "-0.1": 3.87, "+0.1": 4.72, "+0.2": 5.41}, "percent_in_the_up_spin": 40, "conductivity_over_the_bulk's_if_all_states_had_one_lifetime": 0.766}, "[10-10]": {"in_quanta_of_2e2_over_h_per_nm_of_width": 4.99, "per_area_of_the_cross_section_per_fOhm_m2": 0.363, "the_bulk's_per_fOhm_m2": 0.41, "over_the_bulk's": 0.885, "quanta_with_the_chemical_potential_shifted_by_eV": {"-0.2": 5.08, "-0.1": 4.54, "+0.1": 4.84, "+0.2": 5.07}, "percent_in_the_up_spin": 41, "conductivity_over_the_bulk's_if_all_states_had_one_lifetime": 0.985}}, "density_of_states_at_the_chemical_potential_per_eV_and_atom_of_the_conductor": 0.576, "the_bulk's_density_of_states": 0.732, "work_function_eV": 3.96, "excess_energy_eV_per_atom": 0.294, "excess_energy_per_nominal_surface_J_m2": 1.94, "moments_in_the_atoms'_spheres_muB": {"least": -0.01, "most": 1.22, "sum": 2.83}}}, "agreement_on_the_conductance_per_area": {"[11-20]": {"range_across_methods_as_percent_of_their_mean": 44, "it_is": "below the bulk's in every method"}, "[10-10]": {"range_across_methods_as_percent_of_their_mean": 36, "it_is": "within 3% of the bulk's in at least one method"}}, "inside_the_film": {"about": "In r²SCAN.", "layers": 5, "spacings_of_the_top_layers_in_the_bulk_and_here_A": [[2.107, 2.125], [2.107, 2.114], [2.107, 2.114]]}, "structure_in_r²SCAN": {"repeat_A": [[4.5326, 0.0, 0.0], [2.2663, 3.9254, 0.0]], "currents'_directions": {"[11-20]": [1.0, 0.0, 0.0], "[10-10]": [0.866, -0.5, 0.0]}, "atoms_A": [["Si", 6.821, 5.257, 7.437], ["Si", 2.244, 2.593, 7.437], ["V", 4.533, 3.925, 7.509], ["Si", 3.369, 3.284, 9.579], ["Si", 5.696, 4.566, 9.579], ["V", 1.133, 1.963, 9.6], ["Si", 3.373, 4.564, 11.7], ["Si", 5.693, 3.287, 11.7], ["V", 3.399, 1.963, 11.7], ["Si", 6.795, 5.201, 13.821], ["Si", 2.27, 2.65, 13.821], ["V", 4.533, 3.925, 13.8], ["Si", 3.431, 3.279, 15.963], ["Si", 5.634, 4.572, 15.963], ["V", 1.133, 1.963, 15.891]], "their_moments_muB": [-0.02, -0.02, 1.45, -0.02, -0.02, 0.18, -0.01, -0.01, 0.29, -0.02, -0.02, 0.18, -0.02, -0.02, 1.45]}, "notes_on_the_results": {"doubts": ["It has moments in r²SCAN, unlike the bulk in these runs. r²SCAN tends to overestimate a metal's moments, so they may be too large or spurious."]}, "run_times": ["r²SCAN relaxation of a bulk crystal, in VASP, 2 runs (9 atoms): 75 to 182 s each on 16 vCPUs (AMD EPYC, Intel Xeon).", "r²SCAN bands of a bulk crystal, in VASP (9 atoms): 498 s on 32 vCPUs (AMD EPYC).", "PBEsol relaxation of a bulk crystal, in VASP, 2 runs (9 atoms): 41 to 96 s each on 16 vCPUs (AMD EPYC).", "PBEsol bands of a bulk crystal, in VASP (9 atoms): 171 s on 32 vCPUs (AMD EPYC).", "RPBE relaxation of a bulk crystal, in VASP, 2 runs (9 atoms): 20 to 122 s each on 16 vCPUs (AMD EPYC, Intel Xeon).", "RPBE bands of a bulk crystal, in VASP (9 atoms): 220 s on 32 vCPUs (AMD EPYC).", "PBEsol relaxation of a film, in VASP, 2 runs (15 atoms): 277 to 573 s each on 16 vCPUs (AMD EPYC).", "r²SCAN relaxation of a film, in VASP, 2 runs (15 atoms): 659 to 1,826 s each on 16 vCPUs (AMD EPYC).", "r²SCAN single point of a film, in VASP, 3 runs (15 atoms): 842 to 1,177 s each on 16 vCPUs (AMD EPYC).", "r²SCAN bands of a film, in VASP (15 atoms): 4,423 s on 16 vCPUs (AMD EPYC).", "r²SCAN single point of a bulk crystal, in VASP (9 atoms): 181 s on 16 vCPUs (AMD EPYC).", "PBEsol bands of a film, in VASP (15 atoms): 1,950 s on 16 vCPUs (Intel Xeon).", "PBEsol single point of a film, in VASP (15 atoms): 480 s on 16 vCPUs (Intel Xeon).", "PBEsol single point of a bulk crystal, in VASP (9 atoms): 67 s on 16 vCPUs (AMD EPYC).", "RPBE bands of a film, in VASP (15 atoms): 1,939 s on 16 vCPUs (AMD EPYC).", "RPBE single point of a film, in VASP (15 atoms): 485 s on 16 vCPUs (AMD EPYC).", "RPBE single point of a bulk crystal, in VASP (9 atoms): 120 s on 16 vCPUs (Intel Xeon)."]}